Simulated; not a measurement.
{"formula": "MoS2", "space_group": "P6_3/mmc", "property": "Seebeck coefficient against doping and temperature", "of": {"carriers": "holes"}, "method": {"name": "Boltzmann equation at a constant relaxation time, on r²SCAN's bands with spin–orbit coupling and without rVV10", "program": "The DFT code and BoltzTraP2 26.3.1", "known_error": "In our only tests with gaps over 1 eV in r²SCAN, on three oxides and TiCoSb, whose gaps reach 2.2 eV, it fell short of all 14 measured coefficients, typically by a third. Our checks add no k-points between the lines that a note describes, so a value can occasionally be off by several times what they show, above all where many bands cross near an edge, as in a supercell."}, "notes": ["Each mass is that of one parabolic band with as many holes and the same conductivity or Seebeck coefficient. Those are of the holes alone, and count the undoped crystal's own among them.", "The values without an axis are for grains of all orientations side by side.", "While one sign of carrier conducts, the coefficient depends on how the relaxation time changes with energy, and not on its length. The second set of values has scattering in proportion to the density of states, which in doped crystals missed measurements by more, nearly always falling short, and sometimes had the wrong sign.", "The highest power factor is sought among the dopings of 10¹⁷ to 10²¹ per cm³ that give the coefficient the carriers' own sign, and leave the Fermi level within 0.5 eV of the gap.", "Doping only moves the Fermi level in the static crystal's bands, which is crude at 10²¹ per cm³. Phonon drag and polarons are left out, and whether the crystal can be so doped or so heated isn't calculated."], "caution": "Some of these results are doubtful; see the notes after them.", "structure": {"cell": {"a": 3.173, "c": 12.435}, "sites": [["Mo", "2c", "1/3", "2/3", 0.25], ["S", "4f", "1/3", "2/3", 0.6249]], "relaxed_in": "r²SCAN+rVV10", "starting_structure": "a measured one from the Crystallography Open Database"}, "values": {"net_doping_per_cm3": [1e+18, 1e+19, 1e+20, 1e+21], "seebeck_coefficient_microvolt_per_K": {"300 K": [457, 263, 99, 23], "600 K": [549, 352, 168, 48], "900 K": [463, 403, 215, 75]}, "seebeck_coefficient_with_scattering_by_density_of_states_microvolt_per_K": {"300 K": [412, 220, 68, 10], "600 K": [501, 305, 128, 19], "900 K": [529, 355, 168, 28]}, "seebeck_coefficient_by_axis_microvolt_per_K": {"a": {"300 K": [457, 263, 99, 24], "600 K": [548, 351, 167, 50], "900 K": [454, 403, 214, 78]}, "c": {"300 K": [457, 263, 98, null], "600 K": [551, 354, 171, 43], "900 K": [485, 405, 216, 67]}}, "conductivity_over_relaxation_time_1e18_per_ohm_m_s": {"300 K": [0.037, 0.37, 3.7, 33], "600 K": [0.037, 0.37, 3.6, 33], "900 K": [0.044, 0.36, 3.6, 32]}, "conductivity_over_relaxation_time_by_axis_1e18_per_ohm_m_s": {"a": {"300 K": [0.04, 0.4, 3.9, 35], "600 K": [0.039, 0.39, 3.9, 35], "900 K": [0.047, 0.39, 3.8, 34]}, "c": {"300 K": [0.031, 0.31, 3.1, null], "600 K": [0.031, 0.31, 3.1, 28], "900 K": [0.037, 0.31, 3.1, 27]}}, "undoped_seebeck_coefficient_microvolt_per_K": {"600 K": -94, "900 K": -48}, "undoped_seebeck_coefficient_with_scattering_by_density_of_states_microvolt_per_K": {"600 K": 726, "900 K": 511}, "undoped_seebeck_coefficient_by_axis_microvolt_per_K": {"a": {"600 K": -126, "900 K": -73}, "c": {"600 K": null, "900 K": null}}, "undoped_conductivity_over_relaxation_time_1e18_per_ohm_m_s": {"600 K": 0.00049, "900 K": 0.024}, "undoped_conductivity_over_relaxation_time_by_axis_1e18_per_ohm_m_s": {"a": {"600 K": 0.00054, "900 K": 0.027}, "c": {"600 K": 0.00039, "900 K": 0.019}}, "undoped_carriers_of_each_sign_per_cm3": {"600 K": 6700000000000000.0, "900 K": 3.6e+17}, "fermi_level_below_the_valence_band_top_eV": {"300 K": [-0.07, -0.01, 0.1, 0.45], "600 K": [-0.2, -0.08, 0.07, 0.44], "900 K": [-0.34, -0.17, 0.04, 0.42]}, "conductivity_mass_in_electron_masses": {"300 K": [0.76, 0.76, 0.77, 0.85], "600 K": [0.77, 0.77, 0.78, 0.86], "900 K": [0.78, 0.78, 0.79, 0.88]}, "seebeck_mass_in_electron_masses": {"300 K": [0.76, 0.76, 0.76, 0.75], "600 K": [0.77, 0.77, 0.78, 0.8], "900 K": [0.78, 0.78, 0.78, 0.86]}, "highest_power_factor_over_relaxation_time_1e10_W_per_m_K2_s": {"300 K": 3.7, "600 K": 11, "900 K": 19}, "doping_at_that_power_factor_per_cm3": {"300 K": 6e+19, "600 K": 2e+20, "900 K": 3e+20}, "seebeck_coefficient_at_that_power_factor_microvolt_per_K": {"300 K": 131, "600 K": 129, "900 K": 132}, "gap_of_these_bands_eV": 1.03}, "ground_state": {"method": "r²SCAN+rVV10", "program": "dft", "energy_above_hull_meV_per_atom": 0, "magnetic_order": "none"}, "notes_on_the_results": {"notes": ["The undoped crystal's own electrons and holes change the coefficient by 10 μV/K or more up to 10¹⁸ per cm³ at 900 K, and the second set's often at heavier doping and lower temperature too. Those values hang on the gap, and on giving electrons and holes the same relaxation time. r²SCAN usually makes a gap too narrow. HSE06 gives these bands a gap of 1.46 eV.", "The bands have a gap of 1.03 eV, against a gap of 1.03 eV without spin–orbit coupling.", "The sums count the calculated bands' states within 1.2 eV of the band edges, with BoltzTraP2's limit on the Fermi function's argument (fd._FD_XMAX) set to 60. For the second set, our script finds the mean squared velocity at each energy in bins of 0.005 meV, on up to eight randomly shifted k-meshes.", "BoltzTraP2 interpolated the bands from 364 k-points that symmetry leaves distinct, and misses further points near the edges by about 1 meV. The crystal's lattice planes lie up to 12.4 Å apart, so each k-point near a band edge was put on a line of 12 across the zone, at right angles to those planes. As a check, the sums were repeated with lines of half as many, and with a Fourier series that is smoother from one line to the next, each time with other random shifts. That changes the given tables of Seebeck coefficients and conductivities by 5% or less, with a coefficient's size taken as at least 86 μV/K and at most 500. Any that it changes by over 5%, or doesn't give, is null, as is an axis's coefficient wherever its conductivity is. So is any mass or power factor that rests on one, or itself changes by over 10%, or whose best doping isn't settled.", "The undoped values hang on the gap, and the coefficient above all on the assumption that electrons and holes have the same relaxation time. At 600 and 900 K the two sets disagree even in its sign, so the bands alone don't settle it. At 600 K they hold only for a perfect crystal, since a real one's defects can outnumber so few carriers. At 300 K so few carriers cross the gap that they aren't given.", "The remaining notes are on the crystal's structure and ground state.", "At its size, the gap in r²SCAN+rVV10 is typically 20 to 40% too narrow, by our tests, and can be under half the real one."]}, "run_times": {"this_property": ["r²SCAN single point, 2 runs (6 atoms): 2 s (98 k-points) and 8 s (432 k-points) on 4 vCPUs (Intel Xeon).", "r²SCAN single point with band energies, 3 runs (6 atoms, 98 k-points): from 2 s (bands at 21 k-points) to 5 s (bands at 79 k-points) on 4 vCPUs (Intel Xeon), summing to 9 s.", "r²SCAN+SOC single point with band energies, 3 runs (6 atoms, 98 k-points): from 25 s (bands at 20 k-points) to 5.1 min (bands at 234 k-points) on 4 vCPUs (Intel Xeon), summing to 6.2 min.", "r²SCAN+SOC single point with band energies (6 atoms, 98 k-points, bands at 118 k-points): 24 s on 16 vCPUs (AMD EPYC).", "BoltzTraP2, band interpolation and Boltzmann transport, 3 runs (6 atoms, 8 bands): from 18 s (232 irreducible k-points) to 20 s (364 irreducible k-points) on 4 vCPUs (AMD EPYC), summing to 58 s.", "Together these used 36 vCPU-minutes."]}}